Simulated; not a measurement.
{"formula": "RuSe2Br6", "space_group": "C2/m", "property": "Bader charges", "method": {"name": "r²SCAN+rVV10, with Bader's analysis of the density", "program": "our DFT code", "known_error": "In our tests on over 100 crystals, our DFT code's and VASP's mean charges of an element differed by 0.01 e in the median, and by about 0.3 e at most, in perchlorates, where our DFT code's match a calculation with all the electrons."}, "notes": ["Sites are numbered by element in the order of the structure's list, and are given only where an element's atoms differ by 0.05 e or more.", "A Bader charge is not an oxidation state: in a salt it's usually smaller, and in an alloy it also counts how the atoms share the space.", "Our own script averages the atoms' charges, and gives any maximum of the density on a bond between two like atoms of a non-metal or metalloid to those atoms.", "The remaining notes are on the crystal's structure and ground state.", "The gap of a halide in r²SCAN+rVV10 is typically 25 to 35% too narrow, by our tests."], "values": {"mean_charges_e": {"Ru": 0.63, "Se": 0.39, "Br": -0.24}, "charges_of_unlike_sites_e": {"Br1": -0.35, "Br2": -0.18}, "mean_basin_volumes_Å3": {"Ru": 15.8, "Se": 21.1, "Br": 32.7}}, "structure": {"cell": {"a": 10.282, "b": 12.911, "c": 3.863, "beta": 95.01}, "sites": [["Ru", "2a", 0, 0, 0], ["Se", "4i", 0.2306, 0, 0.9485], ["Br", "4h", 0, 0.1307, 0.5], ["Br", "8j", 0.1644, 0.3588, 0.755]], "relaxed_in": "r²SCAN+rVV10", "starting_structure": "a calculated one from the Alexandria database"}, "ground_state": {"method": "r²SCAN+rVV10", "program": "our DFT code", "energy_above_hull_meV_per_atom": 47, "magnetic_order": "none"}, "notes_on_the_results": {"notes": ["The remaining notes are on the crystal's structure and ground state.", "The crystal's relaxation began in space group P-1 with 9 atoms in the primitive cell, and ended within 0.03 Å of the higher symmetry of space group C2/m."]}, "run_times": {"this_property": ["Our DFT code, r²SCAN+rVV10 single point with Bader charges (9 atoms, 160 k-points): 18 s on 16 vCPUs (Intel Xeon)."]}}